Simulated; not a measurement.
{"formula": "Ge3F8", "space_group": "P2_1/c", "property": "one free layer's structure and bands, and the energy to peel it off the crystal", "method": {"name": "r²SCAN+rVV10, with HSE06 for the gap that is marked so", "program": "dft", "known_error": "In our tests its exfoliation energies lay within the wide scatter of measurements for three crystals and 35% under the one measurement for a fourth, the gaps of 11 monolayers were on average a fifth narrower than tunnelling spectra give on a substrate (which itself narrows them), and the ionisation energies of three dichalcogenides were within 0.15 eV of the usual values on a substrate, so that with the narrow gaps their affinities came out 0.4 to 0.6 eV too large, while wide-gap BN's ionisation energy was 1.5 eV too small. Those tests were all without HSE06."}, "notes": ["The layer's values leave out spin–orbit coupling.", "The shortest contact between the crystal's layers is F–F.", "The layer was relaxed with about 14 Å of vacuum between its images, keeping its symmetry, and wasn't tested for distortions or unstable vibrations. Its cell is converged to about 0.3% by its stress, with any steps made between relaxations in fixed cells.", "The space group and the ground state are the bulk crystal's, as are the sizes of the errors in the later notes, though their warnings about the method hold for the layer too.", "The remaining notes are on the crystal's structure and ground state.", "The gap of a halide in r²SCAN+rVV10 is typically 25 to 35% too narrow, by our tests."], "caution": "Some of these results are doubtful; see the notes after them.", "values": {"exfoliation_energy_meV_per_Å2": 21.8, "exfoliation_energy_meV_per_atom": 64, "layer_band_gap_eV": 5.26, "layer_gap_is_direct": true, "layer_valence_top_at": "Γ", "layer_conduction_bottom_at": "Γ", "layer_band_gap_hse06_eV": 6.04, "layer_ionisation_energy_eV": 7.71, "layer_electron_affinity_eV": 2.45, "layer_magnetic_order": "none", "layer_thickness_between_outermost_nuclei_Å": 2.57, "layer_strain_when_freed_percent": {"least": -2.6, "greatest": 0.1}, "layer_spacing_in_the_crystal_Å": 4.47, "shortest_contact_between_layers_Å": 2.86}, "structure": {"free_layer": {"layer_group_in_its_standard_setting": "p2_1/b11", "cell": {"a": 5.042, "b": 12.393, "gamma": 90.0}, "columns": ["element", "x", "y", "height_Å"], "atoms": [["Ge", 0.0627, 0.2913, -1.251], ["Ge", 0.4373, 0.7913, -1.251], ["Ge", 0.0, 0.0, 0.0], ["Ge", 0.5, 0.5, 0.0], ["Ge", 0.5627, 0.2087, 1.251], ["Ge", 0.9373, 0.7087, 1.251], ["F", 0.0478, 0.0978, -1.284], ["F", 0.4522, 0.5978, -1.284], ["F", 0.6773, 0.4185, -1.161], ["F", 0.8227, 0.9185, -1.161], ["F", 0.1876, 0.4304, -0.482], ["F", 0.3124, 0.9304, -0.482], ["F", 0.0908, 0.7369, -0.427], ["F", 0.4092, 0.2369, -0.427], ["F", 0.5908, 0.7631, 0.427], ["F", 0.9092, 0.2631, 0.427], ["F", 0.6876, 0.0696, 0.482], ["F", 0.8124, 0.5696, 0.482], ["F", 0.1773, 0.0815, 1.161], ["F", 0.3227, 0.5815, 1.161], ["F", 0.5478, 0.4022, 1.284], ["F", 0.9522, 0.9022, 1.284]], "relaxed_in": "r²SCAN+rVV10"}, "bulk_crystal": {"cell": {"a": 4.86, "b": 5.038, "c": 12.606, "beta": 111.89}, "sites": [["Ge", "2a", 0, 0, 0], ["Ge", "4e", 0.3748, 0.0926, 0.3317], ["F", "4e", 0.0159, 0.5602, 0.3623], ["F", "4e", 0.219, 0.6952, 0.0584], ["F", "4e", 0.3317, 0.1867, 0.0375], ["F", "4e", 0.4127, 0.0799, 0.752]], "relaxed_in": "r²SCAN+rVV10", "starting_structure": "a calculated one from the Materials Project"}}, "ground_state": {"method": "r²SCAN+rVV10", "program": "dft", "energy_above_hull_meV_per_atom": 0, "magnetic_order": "none"}, "notes_on_the_results": {"notes": ["Where the edges lie is less sure than the gap, since other valleys may come close.", "In HSE06, by the DFT code, at the same positions and without spin–orbit coupling, the layer's gap is 6.04 eV, direct or nearly so. The crystal's gap in HSE06 is 5.87 eV."]}, "run_times": {"this_property": ["r²SCAN+rVV10 single point, 8 runs (22 atoms, 60 k-points): 6 to 10 s each on 16 vCPUs (AMD EPYC), summing to 63 s.", "r²SCAN+rVV10 single point, 2 runs (22 atoms, 10 k-points, cell with vacuum): 14 to 16 s each on 4 vCPUs (AMD EPYC).", "r²SCAN+rVV10 relaxation in a fixed cell, 6 runs (22 atoms, 10 k-points, cell with vacuum): from 14 s (4 steps) to 19 s (9 steps) on 16 vCPUs (AMD EPYC), summing to 93 s.", "r²SCAN+rVV10 single point with band energies, 2 runs (22 atoms, 10 k-points, cell with vacuum): 11 s (bands at 10 k-points) and 17 s (bands at 32 k-points) on 16 vCPUs (AMD EPYC).", "HSE06 single point with band energies (22 atoms, 6 k-points, bands at 2 k-points, cell with vacuum): 29 s on 32 vCPUs (AMD EPYC).", "HSE06 single point with band energies (22 atoms, 18 k-points, bands at 5 k-points): 25 s on 16 vCPUs (AMD EPYC).", "Together these used 73 vCPU-minutes."]}}